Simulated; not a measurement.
{"formula": "C17H14Cu2I2NP", "space_group": "P-1", "property": "relaxed structure and formation energy", "method": {"name": "r²SCAN+rVV10", "program": "dft", "known_error": "On molecular and organic crystals with hydrogen in our tests, none with a Hubbard U, it put 14 formation energies 0.1 eV per atom below their measured enthalpies, and made volumes 5% too small, on average. Its competing phases and elements may have used any of our builds. Put on one zero, their energies agreed within 0.13 meV per atom in nine of ten, but about one magnetic run in fifty ended in another state."}, "notes": ["The values with spin–orbit coupling rest on a further run, with no atom moved. All the others leave it out.", "The hull is built from a list of measured and predicted phases of these elements, in the same method. Most of those were relaxed by a learned potential and then loosely by DFT, which in a few left the potential's cell as it was.", "In our tests the cohesive energies of 22 transition metals missed by 0.4 eV per atom on average, and a compound carries its elements' errors in proportion.", "The formation energy leaves out zero-point energy, which matters with so much hydrogen.", "The cohesive energy is relative to free atoms, and not to free molecules.", "An organic compound can lie far above the hull and still keep, since its bonds change only over high barriers.", "The groups are judged by their atoms' distances, and leave out bonds to metals.", "A label such as H1 counts that element's sites, in the structure's order.", "Our list of phases has no other structure of this formula, so none was compared.", "r²SCAN binds monovalent Cu in halides too weakly against divalent Cu and the metal, by 0.3 to 0.5 eV for each Cu atom in our tests against measurement. So it makes the real CuCl, CuBr and CuI unstable, and halides with less Cu too stable.", "r²SCAN+rVV10 puts Cu's and Ag's filled d levels too high, so such a compound's gap is typically 0.6 to 1.1 eV too narrow, and can close."], "caution": "Some of these results are doubtful; see the notes after them.", "values": {"formation_energy_eV_per_atom": -0.007, "energy_above_hull_meV_per_atom": 182, "cohesive_energy_eV_per_atom": 4.96, "band_gap_eV": 1.73, "gap_is_direct": false, "least_direct_gap_eV": 1.77, "density_g_per_cm3": 2.39, "volume_Å3_per_atom": 12.1, "magnetic_order": "none", "formation_energy_with_spin_orbit_eV_per_atom": -0.006, "band_gap_with_spin_orbit_eV": 1.7, "least_direct_gap_with_spin_orbit_eV": 1.74, "covalent_groups_of_non_metals_per_formula_unit": {"C17H14NP": 1}, "dimensions_of_bonding": 0, "is_polar": false, "nearest_neighbours_Å": {"H–C": 1.08, "N–C": 1.34, "C–C": 1.38, "C–P": 1.82, "N–Cu": 1.96, "Cu–P": 2.2, "Cu–I": 2.56}, "neighbours": {"N": "2 C at 1.34 and 1.35 Å (118° apart) and 1 Cu at 1.96 Å", "H1, H2, H3, H4, H5, H6, H7, H8, H9, H10, H11, H12, H13 and H14": "1 C at 1.08 to 1.09 Å", "Cu1": "1 N at 1.96 Å, 2 Cu at 2.51 and 2.62 Å and 2 I at 2.56 and 2.66 Å [CuNI₂, flat, with angles of 107 and 146°]", "Cu2": "1 P at 2.20 Å, 3 Cu (1 at 2.51, 1 at 2.62 and 1 at 2.74 Å) and 3 I (1 at 2.66, 1 at 2.71 and 1 at 2.73 Å) [CuPI₃ tetrahedron, angles 103 to 120°]", "C1, C3, C4, C5, C6, C7, C8, C9, C10, C12, C13, C16 and C17": "1 H at 1.08 to 1.09 Å and 2 C at 1.38 to 1.40 Å (C–C–C 119 to 120°)", "C2": "1 H at 1.08 Å, 1 N at 1.34 Å and 1 C at 1.38 Å (N–C–C 123°)", "C11": "1 N at 1.35 Å, 1 C at 1.39 Å (N–C–C 122°) and 1 P at 1.82 Å", "C14 and C15": "2 C at 1.40 Å (119° apart) and 1 P at 1.82 Å", "P": "3 C at 1.82 Å and 1 Cu at 2.20 Å", "I1": "2 Cu at 2.66 Å (56° apart)", "I2": "3 Cu (1 at 2.56, 1 at 2.71 and 1 at 2.73 Å)"}, "shortest_distances_of_other_pairs_Å": {"Cu–C": 2.88}, "lowest_mixture_of_other_formulas": [{"formula": "C4H12PI", "space_group": "P6_3mc", "share_of_atoms": 0.405, "formation_energy_eV_per_atom": -0.26, "structure_is_by_analogy": true}, {"formula": "C", "share_of_atoms": 0.369}, {"formula": "NH4I", "space_group": "P4/nmm", "share_of_atoms": 0.162, "formation_energy_eV_per_atom": -0.499, "structure_is_from": "the Materials Project"}, {"formula": "Cu", "share_of_atoms": 0.041}, {"formula": "Cu2P", "space_group": "Fm-3m", "share_of_atoms": 0.013, "formation_energy_eV_per_atom": -0.118, "structure_is_from": "Alexandria"}, {"formula": "Cu4I5", "space_group": "I-4", "share_of_atoms": 0.008, "formation_energy_eV_per_atom": -0.215, "structure_is_from": "OQMD"}], "energy_above_that_mixture_meV_per_atom": 182}, "structure": {"cell": {"a": 8.186, "b": 8.052, "c": 13.883, "alpha": 78.38, "beta": 87.62, "gamma": 89.36}, "sites": [["N", "2i", 0.1846, 0.2663, 0.3863], ["H", "2i", 0.022, 0.7263, 0.5247], ["H", "2i", 0.0096, 0.0259, 0.0903], ["H", "2i", 0.0978, 0.4314, 0.6032], ["H", "2i", 0.1247, 0.2821, 0.9534], ["H", "2i", 0.2023, 0.2733, 0.7793], ["H", "2i", 0.0814, 0.7249, 0.2585], ["H", "2i", 0.1192, 0.2089, 0.1933], ["H", "2i", 0.1899, 0.818, 0.0271], ["H", "2i", 0.2381, 0.5049, 0.0304], ["H", "2i", 0.3843, 0.4901, 0.6823], ["H", "2i", 0.3224, 0.5747, 0.2008], ["H", "2i", 0.4133, 0.0382, 0.8152], ["H", "2i", 0.428, 0.719, 0.934], ["H", "2i", 0.4802, 0.7879, 0.0752], ["Cu", "2i", 0.2476, 0.0429, 0.4596], ["Cu", "2i", 0.4421, 0.9383, 0.5942], ["C", "2i", 0.0095, 0.509, 0.3701], ["C", "2i", 0.0512, 0.3452, 0.4144], ["C", "2i", 0.1376, 0.0148, 0.1083], ["C", "2i", 0.1082, 0.5949, 0.293], ["C", "2i", 0.206, 0.3771, 0.9108], ["C", "2i", 0.2491, 0.3722, 0.8133], ["C", "2i", 0.1995, 0.1182, 0.1672], ["C", "2i", 0.2381, 0.8974, 0.0737], ["C", "2i", 0.2695, 0.5026, 0.9539], ["C", "2i", 0.2431, 0.5119, 0.2611], ["C", "2i", 0.2783, 0.3481, 0.3093], ["C", "2i", 0.3528, 0.4939, 0.7586], ["C", "2i", 0.3762, 0.6231, 0.8998], ["C", "2i", 0.3623, 0.1015, 0.1939], ["C", "2i", 0.4183, 0.6198, 0.8018], ["C", "2i", 0.4004, 0.8801, 0.1005], ["C", "2i", 0.4615, 0.9793, 0.1616], ["P", "2i", 0.4506, 0.2227, 0.2762], ["I", "2i", 0.1409, 0.024, 0.6451], ["I", "2i", 0.3911, 0.7624, 0.4512]], "relaxed_in": "r²SCAN+rVV10", "before_relaxation": {"source": "a measured one from the Crystallography Open Database", "space_group": "P-1", "cell": {"a": 7.98, "b": 8.53, "c": 14.367, "alpha": 78.09, "beta": 85.58, "gamma": 86.49}, "sites": [["N", "2i", 0.193, 0.263, 0.377], ["H", "2i", 0.0209, 0.6918, 0.5423], ["H", "2i", 0.0457, 0.0716, 0.0883], ["H", "2i", 0.0633, 0.4353, 0.5993], ["H", "2i", 0.1189, 0.355, 0.9575], ["H", "2i", 0.1458, 0.3675, 0.7942], ["H", "2i", 0.1464, 0.6983, 0.2778], ["H", "2i", 0.1539, 0.2186, 0.187], ["H", "2i", 0.2052, 0.86, 0.0428], ["H", "2i", 0.2585, 0.5321, 0.0235], ["H", "2i", 0.3124, 0.5572, 0.6969], ["H", "2i", 0.3671, 0.5438, 0.2214], ["H", "2i", 0.4189, 0.0574, 0.8055], ["H", "2i", 0.425, 0.7218, 0.9262], ["H", "2i", 0.4729, 0.7955, 0.0958], ["Cu", "2i", 0.2019, 0.0316, 0.4465], ["Cu", "2i", 0.4159, 0.9504, 0.5937], ["C", "2i", 0.029, 0.508, 0.378], ["C", "2i", 0.055, 0.359, 0.41], ["C", "2i", 0.153, 0.046, 0.11], ["C", "2i", 0.157, 0.589, 0.302], ["C", "2i", 0.186, 0.431, 0.919], ["C", "2i", 0.202, 0.439, 0.821], ["C", "2i", 0.218, 0.134, 0.169], ["C", "2i", 0.249, 0.919, 0.082], ["C", "2i", 0.269, 0.537, 0.958], ["C", "2i", 0.288, 0.499, 0.269], ["C", "2i", 0.296, 0.337, 0.31], ["C", "2i", 0.302, 0.552, 0.762], ["C", "2i", 0.369, 0.651, 0.9], ["C", "2i", 0.378, 0.095, 0.201], ["C", "2i", 0.385, 0.658, 0.802], ["C", "2i", 0.409, 0.88, 0.114], ["C", "2i", 0.474, 0.968, 0.173], ["P", "2i", 0.474, 0.2024, 0.2773], ["I", "2i", 0.1, 0.0407, 0.6332], ["I", "2i", 0.408, 0.7809, 0.4551]]}}, "measured": ["The calculation began from the structure of COD 1516728 (Maini et al., Faraday discussions, 2014, doi:10.1039/c3fd00164d)."], "notes_on_the_results": {"notes": ["DFT reaches this structure both by itself and after a learned potential has taken the relaxation's first steps. No distortion of lower symmetry was looked for, except any that an order of spins or orbitals brings, so the crystal may be unstable against one.", "The crystal's relaxation moved far from the starting structure.", "Its volume ends 6% smaller than in the measured structure from which it began. The calculation leaves out thermal and zero-point expansion.", "Through its 1 N and 2 I, Cu1 shares an edge with 1 Cu, and a corner with 1 Cu (Cu–I–Cu 59°). Through its 3 I, Cu2 shares edges with 2 Cu, and a corner with 1 Cu (Cu–I–Cu 59°). That count leaves out C and P.", "The strongest bonds, judged by their lengths, form separate Cu₄C₃₄P₂N₂H₂₈I₄ groups, and the shortest contact between those is H–H at 2.20 Å. Between atoms other than H it is C–C at 3.31 Å.", "The formation energy is relative to N₂ molecules, H₂ molecules, fcc Cu, graphite, black P (measured enthalpies usually start from red P or else from white P, which lies higher) and solid I₂.", "No moments survive from a start with parallel spins.", "The band gap is indirect, from a point near k = (−0.17, 0.13, 0.45) to the zone-boundary point k = (0, 0.5, 0.5). The least direct gap lies at a point near k = (−0.1, 0.46, 0.48). Here k is in the reciprocal axes of the conventional cell."]}, "run_times": {"relaxation_and_ground_state": ["The learned potential PET-MAD, first guess at the structure, which DFT may not use (74 atoms): 37 s on 4 vCPUs (Intel Xeon).", "r²SCAN+rVV10 single point, 3 runs (74 atoms): from 10 s (8 k-points) to 26 s (12 k-points, spin-polarised) on 16 vCPUs (AMD EPYC), summing to 60 s.", "r²SCAN+rVV10 relaxation, 5 runs (74 atoms): from 17 s (8 k-points, 6 steps) to 75 s (12 k-points, 14 steps) on 16 vCPUs (AMD EPYC), summing to 3.0 min.", "r²SCAN+rVV10 single point with band energies, 3 runs (74 atoms, 12 k-points): from 24 s (bands at 30 k-points) to 41 s (bands at 53 k-points) on 16 vCPUs (AMD EPYC), summing to 1.7 min.", "r²SCAN+rVV10+SOC single point with band energies (74 atoms, 8 k-points, bands at 14 k-points): 56 s on 16 vCPUs (Intel Xeon).", "Together these used 1.8 vCPU-hours."]}}